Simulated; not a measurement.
{"formula": "Sc2Zr2CBi2", "space_group": "I4/mmm", "property": "orbital make-up of the electronic states", "method": {"name": "r²SCAN, with Löwdin's projections of the states", "program": "our DFT code", "known_error": "In our tests on 61 crystals, our DFT code and VASP agreed within 0.05 eV on a centre and 1 point on a share nine times in ten, but another choice of orbitals often changes a share by 10 to 60% of itself, and typically moves a centre by 0.1 eV, or by 0.3 for an early metal's d and 0.7 for a metal's p."}, "notes": ["Our DFT code projects the states on free atoms' orbitals, made orthogonal by Löwdin's method, and our own script averages over energy, so counts and shares are approximate.", "A shell's centre is the mean energy of the middle 80% of its filled states, over all its element's atoms, and its marks are the means around their 10% and 90% points. Its count includes its share of the bonds, so a formally empty shell has one too.", "Energies are from the Fermi level, and states are counted down to −17 eV. A shell may have gaps between its marks, so its centre is a mean and needn't be a level. Weight in a distant band can pull a mark far out, and the centre too.", "Densities of states are of both spins, and are converged to about 5%, except beside narrow peaks and in dips. Those at the Fermi level are averaged over about 0.1 eV, so beside a steep edge they take in its tail.", "The rest of the states lies in shells that aren't named, such as most elements' outer s, or in no orbital, as between the atoms. Most metals' empty p shells aren't projected on, so their neighbours' counts and shares take in part of that weight.", "The d shell of Sc is wide enough to take in part of the neighbours' states, so its weight in the filled states and at the Fermi level can be too high.", "These states are calculated without spin–orbit coupling, which would split Bi 6p."], "values": {"filled_shells": {"Sc 3d": {"electrons_per_atom": 1.8, "centre_eV": -2.15, "lower_mark_eV": -6.4, "upper_mark_eV": -0.2}, "Zr 4d": {"electrons_per_atom": 3.1, "centre_eV": -2.57, "lower_mark_eV": null, "upper_mark_eV": -0.3}, "C 2p": {"electrons_per_atom": 3.3, "centre_eV": -3.61, "lower_mark_eV": -5.0, "upper_mark_eV": -2.2}, "Bi 6s": {"electrons_per_atom": 1.7, "centre_eV": -11.71, "lower_mark_eV": -12.1, "upper_mark_eV": -10.5}, "Bi 6p": {"electrons_per_atom": 3.8, "centre_eV": -3.35, "lower_mark_eV": -4.9, "upper_mark_eV": -2.3}}, "states_at_the_fermi_level_per_eV_per_atom": 0.73, "mean_states_per_eV_per_atom_in_ranges_from_the_fermi_level": {"−1.5 to 0 eV": 0.39, "−0.3 to 0 eV": 0.59, "0 to 0.3 eV": 0.71, "0 to 1.5 eV": 0.85}, "shares_at_the_fermi_level_percent": {"Sc 3d": 48, "Zr 4d": 34, "Bi 6p": 8, "C 2p": 4, "Bi 6s": 1, "the rest": 6}, "states_at_the_fermi_level_per_eV_per_atom_of_its_element": {"Sc 3d": 1.22, "Zr 4d": 0.88, "C 2p": 0.19, "Bi 6s": 0.016, "Bi 6p": 0.21}}, "structure": {"cell": {"a": 4.512, "c": 15.277}, "sites": [["Sc", "4e", 0, 0, 0.1501], ["Zr", "4c", 0, 0.5, 0], ["C", "2a", 0, 0, 0], ["Bi", "4e", 0, 0, 0.3512]], "relaxed_in": "r²SCAN", "starting_structure": "a calculated one from the Alexandria database"}, "ground_state": {"method": "r²SCAN", "program": "our DFT code", "energy_above_hull_meV_per_atom": 114, "magnetic_order": "none"}, "notes_on_the_results": {"notes": ["Part of Zr 4d lies far down, among the s bands, which pull its lower mark down to −7.3 eV, so that isn't given as a value.", "Within 1.5 eV of the Fermi level the density of states, per eV and atom and averaged over about 0.1 eV, is highest (1.14) at +0.85 eV. It stays above half of that from −0.13 to +1.28 eV. Within 1.5 eV of the Fermi level it is lowest (0.042) at −1.35 eV."]}, "run_times": {"this_property": ["Our DFT code, r²SCAN single point with density of states (7 atoms, 8×8×8 k-mesh, 15×15×15 k-mesh for the density of states): 18 s on 16 vCPUs (Intel Xeon)."]}}